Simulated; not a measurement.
{"formula": "SrScInCl6", "space_group": "P-31c", "property": "electric field gradients and quadrupole couplings", "method": {"name": "r²SCAN+rVV10", "program": "dft", "known_error": "In our tests on 74 crystals, 83 quadrupole couplings of various elements lay typically 10% from the measured ones, and within 25% four times in five, though small ones can be far off."}, "notes": ["The gradients are for atoms at rest. Vzz is the tensor's principal value of largest size. A coupling is the size of eQVzz/h, for the isotope's tabulated quadrupole moment Q (Stone, IAEA, INDC(NDS)-0833, 2021).", "Spin–orbit coupling is left out, which can move the gradients at and beside In. In our tests it moved some heavy elements' by next to nothing, and Bi's in Bi₂Se₃ by over half.", "The remaining notes are on the crystal's structure and ground state.", "The gap of a halide in r²SCAN+rVV10 is typically 25 to 35% too narrow, by our tests."], "structure": {"cell": {"a": 7.141, "c": 12.386}, "sites": [["Sr", "2c", "1/3", "2/3", 0.25], ["Sc", "2d", "2/3", "1/3", 0.25], ["In", "2b", 0, 0, 0], ["Cl", "12i", 0.0406, 0.3907, 0.6329]], "relaxed_in": "r²SCAN+rVV10", "starting_structure": "a calculated one from the Alexandria database"}, "values": {"sites": {"Sr": {"Vzz_1e21_V_per_m2": 3.21, "asymmetry": 0.0, "isotope": "87Sr", "quadrupole_coupling_size_MHz": 23.7, "highest_NQR_line_MHz": 3.95}, "Sc": {"Vzz_1e21_V_per_m2": -0.054, "asymmetry": 0.0, "isotope": "45Sc", "quadrupole_coupling_size_MHz": 0.289, "highest_NQR_line_MHz": 0.062}, "In": {"Vzz_1e21_V_per_m2": 0.74, "asymmetry": 0.0, "isotope": "115In", "quadrupole_coupling_size_MHz": 13.8, "highest_NQR_line_MHz": 2.3}, "Cl": {"Vzz_1e21_V_per_m2": 5.0, "asymmetry": 0.76, "Vzz_axis": "towards a neighbouring Sc", "isotope": "35Cl", "quadrupole_coupling_size_MHz": 9.88, "highest_NQR_line_MHz": 5.39}}}, "ground_state": {"method": "r²SCAN+rVV10", "program": "dft", "energy_above_hull_meV_per_atom": 48, "magnetic_order": "none"}, "notes_on_the_results": {"notes": ["By Löwdin's projections, Cl's p orbital along the axis of Vzz holds 1.76 electrons, and the two across it 1.86 each on average. These counts move charge from anions to cations, so they compare only between sites with like neighbours, and to about 0.03 electron. In our tests an imbalance of under 0.2 electron followed the gradient poorly."]}, "run_times": {"this_property": ["r²SCAN+rVV10 single point with electric field gradients (18 atoms, 75 k-points): 39 s on 4 vCPUs (Intel Xeon).", "r²SCAN+rVV10 single point (18 atoms, 75 k-points): 43 s on 4 vCPUs (Intel Xeon).", "Together these used 5.5 vCPU-minutes."]}}